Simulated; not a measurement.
{"formula": "SrIrP", "space_group": "P2_13", "property": "phonon-limited electrical resistivity", "method": {"name": "Harmonic phonons and their coupling to the electrons by linear response in PBEsol, with spin–orbit coupling, and then the Boltzmann equation, whose result our own script scales to the converged plasma energy", "program": "dft", "known_error": "In our tests on 16 heavy metals it gave 0.6 to 1.3 times the measured resistivities, and typically 0.85 times."}, "notes": ["The mesh of phonons stands for a supercell 13 Å wide. The electrons' smearing of 0.4 eV, with which the phonons were calculated, can hide a weak charge-density wave. For the sums over the Fermi surface, the phonons and their coupling were interpolated onto a much denser mesh.", "The wire is a square one along an edge of the cubic cell, whose walls scatter every electron diffusely. Wires in other directions may differ: in our two tests on cubic metals, they gave up to 7% more in NiAl, and about twice as much in ReO₃.", "In our tests on 19 superconductors, which were without spin–orbit coupling, λ in PBEsol missed the value inferred from experiment by a factor of 1.4 on average.", "It's in PBEsol since we don't run r²SCAN's linear response with spin–orbit coupling."], "caution": "Some of these results are doubtful; see the notes after them.", "values": {"resistivity_300K_microohm_cm": 52, "resistivity_rise_300K_percent_per_K": 0.38, "resistivity_77K_microohm_cm": 8.0, "resistivity_of_8nm_wire_along_best_of_three_axes_300K_microohm_cm": 88, "current_weighted_mean_free_path_300K_nm": 8.1, "drude_lifetime_300K_fs": 17, "electronic_thermal_conductivity_by_wiedemann_franz_300K_W_per_m_K": 14, "plasma_energy_eV": 2.3, "root_mean_square_fermi_speed_1e6_m_per_s": 0.44, "states_of_both_spins_at_fermi_level_per_eV_per_atom": 0.23, "electron_phonon_coupling_lambda": 0.26, "transport_electron_phonon_coupling": 0.25, "phonon_energy_below_which_half_of_the_transport_coupling_lies_meV": 15, "phonon_energy_below_which_half_of_the_resistivity_at_77K_lies_meV": 10}, "structure": {"cell": {"a": 6.341}, "sites": [["Sr", "4a", 0.1211, 0.1211, 0.1211], ["Ir", "4a", 0.4082, 0.4082, 0.4082], ["P", "4a", 0.84, 0.84, 0.84]], "relaxed_in": "r²SCAN", "starting_structure": "a calculated one from the Materials Project"}, "ground_state": {"method": "r²SCAN", "program": "dft", "energy_above_hull_meV_per_atom": 0, "magnetic_order": "none"}, "notes_on_the_results": {"notes": ["The values aren't for the structure given, but for the one to which it relaxes again in PBEsol without spin–orbit coupling, where its volume is 1.9% smaller.", "In μΩ cm, the resistivity is 1207 times the transport coupling, λ_tr, over the square of the plasma energy in eV, times 0.93 for how fully 300 K excites the phonons, and times 1.00 for the rest: the current favours the states that scatter least, and the bands change within kT of the Fermi level. The rise with temperature and the value at 77 K are by Ziman's formula, which at 77 K lay 10 to 80% above the full Boltzmann equation in our tests.", "The mean free path isn't scaled to the converged plasma energy, and its convergence with the mesh for the Fermi surface wasn't checked. With an eighth of the points on the mesh for the Fermi surface, the resistivity comes out 1% lower, and the wire's differs by under 1%. The full mesh's density of states is within 3% of the converged one. The phonons' own mesh wasn't refined."]}, "run_times": {"this_property": ["PBEsol single point, 2 runs (12 atoms): 7 s (54 k-points) and 17 s (432 k-points) on 4 vCPUs (AMD EPYC).", "PBEsol relaxation (12 atoms, 250 k-points, 4 steps): 19 s on 4 vCPUs (AMD EPYC).", "PBEsol+SOC DFPT electron–phonon coupling with its ground state, Boltzmann resistivity and Eliashberg equations (12 atoms, 6×6×6 k-mesh, 2×2×2 q-mesh, 14×14×14 fine k- and q-mesh): 12 min on 60 vCPUs (AMD EPYC).", "Together these used 12 vCPU-hours."]}}